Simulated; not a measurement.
{"step": "Al(CH3)Br* → Al(CH3)* + Br*", "face": "W(110)", "about": "Part of a network of reactions for the thermal atomic layer deposition of W on itself. The slab was cut from the crystal at rev-vdW-DF2's lattice (a = 3.172 Å), and is 6.7 Å thick, with its lowest 50% of atoms held. In rev-vdW-DF2's tests of this slab with Cl, CO and an adatom, a finer k-mesh than the energies' moved an energy of adsorption by up to 0.04 eV (2.1%), a wider cell (where the site was the same) by 0.010 eV (0.5%), and more held layers by 0.02 eV (0.8%), where the percentages are of those energies' mean size.", "method": "Plane-wave PAW DFT in our DFT code. rev-vdW-DF2 made the structures and vibrations, from starts that learned potentials proposed, and r²SCAN+rVV10, optB88-vdW and RPBE are single points on those structures. optB88-vdW is close kin to rev-vdW-DF2, so their agreement shows little, and RPBE has no dispersion, so it binds large fragments too weakly. A star marks what is adsorbed. Each fragment is alone in its cell on a clean face, where a film that grows is crowded and rough. Energies are electronic, with no zero-point energy unless they say so. The slab is W64, with its lowest 32 atoms held, in a cell of 1.14 nm² by 25 Å, with a dipole correction. Its k-mesh is 3×3 for structures and 3×3 for energies, which are extrapolated from a Gaussian smearing of 0.2 eV. Each energy had a search for lower electronic states. rev-vdW-DF2's also tested for a magnet, and the other methods have spin only where it found one. Wavenumbers are with the slab held still, so by the reduced mass the stretch of a bond to one of its atoms is too low, by up to about half where that atom is much the lighter. Reactants and products are each at their lowest found, and apart, from runs that aren't among those timed here. Atoms count as bonded within 1.22 times the sum of their covalent radii plus 0.1 Å, and hollows of different stacking aren't told apart.", "search": "The learned potential PET-MAD began 18 scans and 40 guesses with the bonds half made, and refined the lowest, which it also tried at 24 other places. Another learned potential climbed from 32 copies of the lowest tops. DFT tried 2 of the lowest paths, and a lower one may exist. Moves between sites and conformers are taken to be faster than the step. One calculator jumped between all these structures, which is the likely cause of any warning on its trajectory's energy.", "known_errors": ["Against 15 barriers of small molecules on Ru, Rh, Ir and NiAl, derived from measurements (three are those of functionals that match molecular beams, one of them RPBE), the mean absolute error was 0.41 eV (46% of the mean size) in rev-vdW-DF2, 0.50 (55%) in r²SCAN+rVV10, 0.35 (39%) in optB88-vdW and 0.16 (18%) in RPBE. On average rev-vdW-DF2 put the 7 from the gas 0.56 eV (77%) too low, the 5 splittings on the surface 0.29 eV (31%) too low and the 3 recombinations 0.28 eV (22%) too high. In rev-vdW-DF2, 29 differences between them of over 0.2 eV (0.87 on average) were 58% off, and 86% had the right sign. So rev-vdW-DF2 missed our pass mark (0.2 eV and 25%, with differences under 50% off and 85% right in sign). RPBE met it. Trends between faces are barely tested. No measured case had a halogen, a precursor or a large ligand, or was on Mo or a silicide.", "In all 26 whole reactions that were checked against tabulated enthalpies (of metal halides, carbonyls and RuO₄), all four methods put the way from the gaseous precursor to the film too far uphill, by a mean 1.6 to 1.9 eV a molecule (47% to 57% of the mean size). Their spread doesn't show this error, and how it's shared among the steps is unknown.", "A random 162 steps were searched again on PET-MAD alone, about three times as hard and from another seed. In rev-vdW-DF2 its top was over 0.1 eV lower (about 14% of a typical barrier) in 24, and that much higher in 11. Only 10 of the lower ones were converged saddles that lead to the products, and those were at most 0.5 eV lower.", "As a test of the program alone, VASP made r²SCAN+rVV10 single points on the same structures for 1099 steps of smaller fragments without spin. Its barriers differed from our DFT code's by a mean 0.004 eV (0.6% of their mean size), and by at most 0.03."], "outcome": "The top is a saddle that was converged on DFT's forces, with a negative curvature along its mode. DFT relaxations from its two sides gave the structures before and after it. Those could stop at 0.05 eV/Å, so either may be a shelf and no true minimum. The Al–Br distance is already 3.04 Å in the minimum before this saddle, as such a bond is stretched in the reactant too. DFT also followed that first stretch, and its top lies 0.02 eV lower in rev-vdW-DF2, though that is no converged saddle.", "top_above_the_reactants_eV": {"rev-vdW-DF2": 0.03, "r²SCAN+rVV10": 0.05, "optB88-vdW": 0.01, "RPBE": 0.02, "range": "0.04 eV, of values near zero (0.04 eV without RPBE)"}, "reaction_energy_eV": {"rev-vdW-DF2": -0.34, "r²SCAN+rVV10": -0.38, "optB88-vdW": -0.34, "RPBE": -0.4, "range": "0.06 eV, 16% of their mean size (0.04 eV without RPBE)", "signs": "agree"}, "rates": {"about": "By transition-state theory, at kT/h over the highest in free energy of the top and the two sides, with no tunnelling, diffusion or count of equivalent paths. Where two fragments meet, a constant is per site, and is to be multiplied by both coverages. The adsorbate's atoms vibrate harmonically on a rigid slab, with imaginary modes and those under 50 cm⁻¹ raised to that, which understates the entropy of what is loosely bound.", "°C": [200, 300, 400], "forward": {"rev-vdW-DF2_zero_point_change_to_the_top_eV": -0.01, "rev-vdW-DF2_prefactor_over_the_top_at_300_°C_per_s": "3.4e+12", "log10_rate_constant_per_s": {"rev-vdW-DF2": [12.3, 12.4, 12.4], "r²SCAN+rVV10": [12.1, 12.2, 12.3], "optB88-vdW": [12.5, 12.5, 12.5], "RPBE": [12.4, 12.4, 12.4], "range": [0.4, 0.3, 0.2], "range_without_RPBE": [0.4, 0.3, 0.2]}}, "backward": {"rev-vdW-DF2_zero_point_change_to_the_top_eV": -0.01, "rev-vdW-DF2_prefactor_over_the_top_at_300_°C_per_s": "2.0e+12", "log10_rate_constant_per_s": {"rev-vdW-DF2": [8.4, 9.1, 9.6], "r²SCAN+rVV10": [7.9, 8.6, 9.2], "optB88-vdW": [8.5, 9.2, 9.7], "RPBE": [7.9, 8.6, 9.2], "range": [0.6, 0.6, 0.5], "range_without_RPBE": [0.6, 0.6, 0.5]}}}, "in_rev-vdW-DF2": {"apart": {"Al(CH3)Br*": "Al to 3 W; Br to 3 W", "Al(CH3)*": "Al to 4 W", "Br*": "Br to 3 W"}, "along_the_path": {"before": {"eV_against_the_top_on_the_structures_mesh": -0.02, "parting_Al1–Br2_Å": 3.04, "bonded": "Al to 3 W; Br to 3 W"}, "top": {"eV_against_the_top_on_the_structures_mesh": 0.0, "parting_Al1–Br2_Å": 3.46, "bonded": "Al to 3 W; Br to 3 W"}, "after": {"eV_against_the_top_on_the_structures_mesh": -0.38, "parting_Al1–Br2_Å": 4.91, "bonded": "Al to 4 W; Br to 3 W"}}, "at_the_top": {"bonds_to_the_slab_Å": {"Al1–W(s)": [2.63, 2.64, 3.25], "Br2–W(s)": [2.67, 2.72, 2.76]}, "own_bonds_Å": {"Al1–C3": 1.96, "C3–H4": 1.1, "C3–H5": 1.1, "C3–H6": 1.1}, "bader_charge_e": 0.17, "bader_charges_e": {"Al1": 1.37, "Br2": -0.51, "C3": -0.73, "H4": 0.01, "H5": 0.01, "H6": 0.01}, "work_function_eV": {"clean": 5.02, "with_it": 4.62}, "d_band_centre_of_the_bonded_atoms_when_clean_eV": 0.0, "largest_move_of_a_slab_atom_Å": 0.09, "wavenumbers_cm-1": "56i 60 71 79 89 90 120 152 235 626 630 639 1161 1392 1394 2937 3018 3022", "structure_Å": "Al1 0.00 0.00 2.20; Br2 -0.78 3.37 2.15; C3 -0.07 0.10 4.16; H4 -1.03 0.52 4.50; H5 0.74 0.73 4.55; H6 0.03 -0.91 4.59; W(s) -1.40 -0.21 -0.02; W(s) 1.45 -0.16 0.01; W(s) 0.55 2.38 0.06; W(s) -2.28 2.41 0.04; W(s) -0.43 5.04 0.03"}}, "run_times": ["a search for a fragment's poses with the learned potential PET-MAD (70 atoms): 367 s on 16 vCPUs (AMD EPYC).", "a search for a step's saddles with the learned potential PET-MAD (70 atoms): 479 s on 16 vCPUs (Intel Xeon).", "rev-vdW-DF2 search for a saddle and its ends in our DFT code, with the learned potential PET-MAD choosing the steps, 2 runs (70 atoms): 832 to 1,703 s each on 16 vCPUs (Intel Xeon).", "rev-vdW-DF2 relaxation of a slab in our DFT code (64 atoms): 78 s on 16 vCPUs (Intel Xeon).", "rev-vdW-DF2 single point on a slab in our DFT code, with a search for lower electronic states, 3 runs (64 to 70 atoms): 122 to 602 s each on 16 vCPUs (AMD EPYC, Intel Xeon).", "r²SCAN+rVV10 single point on a slab in our DFT code, with a search for lower electronic states, 2 runs (64 to 70 atoms): 151 to 395 s each on 16 vCPUs (AMD EPYC, Intel Xeon).", "optB88-vdW single point on a slab in our DFT code, with a search for lower electronic states, 2 runs (64 to 70 atoms): 45 to 89 s each on 16 vCPUs (AMD EPYC).", "RPBE single point on a slab in our DFT code, with a search for lower electronic states, 2 runs (64 to 70 atoms): 29 to 91 s each on 16 vCPUs (AMD EPYC).", "searches for saddles and their ends with a learned potential, and not DFT (70 atoms): 12 s on one shared H100.", "rev-vdW-DF2 force constants of an adsorbate by finite differences in our DFT code (70 atoms): 1,425 s on 16 vCPUs (Intel Xeon)."]}